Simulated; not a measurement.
{"formula": "ScGaMoO6", "space_group": "P4_2nm", "property": "dielectric response", "method": {"name": "r²SCAN perturbation theory, at 0 K", "program": "dft", "known_error": "In our tests against measurements, in r²SCAN, electronic permittivities over 5, in transition metals' compounds, were typically 16% too high (12 crystals), and static ones over 40 were from 6 to 130% too high, the largest worst (8, mostly measured at room temperature)."}, "notes": ["The indices and the reflectance, at normal incidence, hold well below the gap and above the vibrations, and the polarisability is by Clausius and Mossotti's relation. A single permittivity is a mean over directions, and the single index and the reflectance follow from the mean electronic permittivity. The principal indices are listed lowest first, and the birefringence is their spread.", "Tensors have x along a and y in the plane of a and b, and a Born tensor is that of the atom at its site's listed position, with a row for each direction of the field. An element's sites are numbered in the structure's order.", "The listed frequencies are harmonic, at Γ and transverse, with each degenerate set given once. Stability away from Γ wasn't calculated.", "The static permittivity is for a cell that keeps its shape, so it leaves out any part from a piezoelectric strain.", "The remaining notes are on the crystal's structure and ground state.", "The gap in r²SCAN is typically 20 to 30% too narrow, by our tests."], "caution": "Some of these results are doubtful; see the notes after them.", "structure": {"cell": {"a": 4.673, "c": 9.076}, "sites": [["Sc", "2a", 0, 0, 0], ["Ga", "2a", 0, 0, 0.3288], ["Mo", "2a", 0, 0, 0.6659], ["O", "4c", 0.1852, 0.1852, 0.4994], ["O", "4c", 0.1992, 0.1992, 0.8124], ["O", "4c", 0.2069, 0.2069, 0.1706]], "relaxed_in": "r²SCAN", "starting_structure": "a calculated one from the Alexandria database"}, "values": {"static_permittivity": 41.8, "electronic_permittivity": 5.68, "ionic_permittivity": 36.1, "refractive_index": 2.38, "principal_refractive_indices": [2.357, 2.357, 2.435], "birefringence": 0.078, "reflectance_below_the_gap": 0.167, "electronic_polarisability_Å3_per_formula_unit": 14.4, "static_permittivity_tensor": [[47.8, 0, 0], [0, 47.8, 0], [0, 0, 29.6]], "electronic_permittivity_tensor": [[5.56, 0, 0], [0, 5.56, 0], [0, 0, 5.93]], "born_charges_e": [{"site": "Sc", "mean": 4.51, "tensor": [[4.39, -0.62, 0], [-0.62, 4.39, 0], [0, 0, 4.75]]}, {"site": "Ga", "mean": 4.04, "tensor": [[3.9, -0.47, 0], [-0.47, 3.9, 0], [0, 0, 4.34]]}, {"site": "Mo", "mean": 8.02, "tensor": [[7.88, -0.79, 0], [-0.79, 7.88, 0], [0, 0, 8.31]]}, {"site": "O1", "mean": -2.8, "tensor": [[-2.54, -1.17, 1.0], [-1.17, -2.54, 1.0], [0.69, 0.69, -3.32]]}, {"site": "O2", "mean": -2.63, "tensor": [[-2.24, -0.96, -0.81], [-0.96, -2.24, -0.81], [-0.82, -0.82, -3.41]]}, {"site": "O3", "mean": -2.85, "tensor": [[-3.3, -1.98, -0.11], [-1.98, -3.3, -0.11], [-0.21, -0.21, -1.97]]}], "infrared_active_frequencies_cm-1": [43, 137, 179, 204, 258, 277, 288, 309, 320, 346, 377, 380, 406, 448, 498, 501, 506, 522, 594, 641, 673, 820], "permittivity_that_each_adds": [0.63, 0.35, 17.4, 0.61, 4.72, 1.94, 3.31, 0.02, 3.38, 0.04, 0.91, 0.0, 0.12, 0.78, 0.08, 0.16, 1.01, 0.07, 0.01, 0.37, 0.12, 0.0], "other_optical_frequencies_cm-1": [130, 161, 195, 235, 268, 322, 338, 422, 435, 441, 506, 600, 646, 760, 838], "highest_polar_longitudinal_frequency_cm-1": 823}, "ground_state": {"method": "r²SCAN", "program": "dft", "energy_above_hull_meV_per_atom": 87, "magnetic_order": "none"}, "notes_on_the_results": {"notes": ["The k-mesh may be coarse for the vibrations. It wasn't refined further, since a small error in their forces would change the static permittivity by under 4%.", "Of the 36.1 that the ions add to the mean permittivity, 17.4 comes from the vibration at 179 cm⁻¹ (kinetic energy 74% O and 19% Sc), 4.72 from that at 258 cm⁻¹ (69% O and 16% Sc) and 3.38 from that at 320 cm⁻¹ (60% Sc and 26% O). The lowest vibration that adds 0.1 or more is at 43 cm⁻¹ (52% Mo, 28% Ga and 17% Sc), and adds 0.63. The polar vibrations' mean frequency, weighted by what each adds and taken over inverse squares, is 180 cm⁻¹.", "The lowest optical vibration's kinetic energy is 52% Mo, 28% Ga and 17% Sc, and the highest one's 98% O."]}, "run_times": {"this_property": ["r²SCAN DFPT Γ-point phonons, permittivity and Born charges with their ground state (18 atoms, 64 k-points, further k-points of its own for the field's response): 83 s on 16 vCPUs (Intel Xeon)."]}}